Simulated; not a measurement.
{"formula": "AgCuAl2O4", "space_group": "P-6m2", "property": "point defect", "of": {"defect": "Mg on Cu's site"}, "method": {"name": "r²SCAN supercell at one k-point, searched from several starting structures in PBEsol, corrected for its size, and set against HSE06's band edges", "program": "VASP 6.6.1, with our DFT code for the band edges and the permittivity, and pydefect 0.10.1 for the correction", "known_error": "Twenty donors' levels were 0.15 eV from measured ones on average, but the seven deeper than 0.1 eV were 0.4 off and the worst 1.4; formation energies were 0.5 eV off for Schottky and Frenkel pairs, nearly all in halides, and a like calculation of neutral oxygen vacancies was 0.8 eV off."}, "notes": ["Charges from +1 to −1 were calculated, in a supercell of 96 atoms whose images lie 9.9 Å apart. There, at one mean-value k-point, away from Γ, VASP relaxed six defect structures with PBEsol, and then, with r²SCAN, the best at each charge that the defect held. A relaxation stops, often at its first step in the second functional, once it is predicted to gain under 4 meV more in the first or 8 meV in the second, and that gain is counted. One that runs out of steps may have up to 50 meV left. The size correction (after Kumagai and Oba) uses a static permittivity of 7.4 to 10.7 by axis.", "O₂ is taken as no richer than at 1000 K and 1 bar, and all else is at 0 K.", "Only the nearest neighbours are listed, so longer bonds may be left out.", "The remaining notes are on the crystal's structure and ground state.", "r²SCAN binds monovalent Cu in oxides too weakly against divalent Cu and the metal, by about 0.1 eV for each Cu atom in our test against measurement. So it makes Cu₂O unstable against CuO and Cu, though the real one is stable.", "r²SCAN puts Cu's and Ag's filled d levels too high, so such a compound's gap is typically 0.8 to 1.5 eV too narrow, and can close."], "caution": "Some of these results are doubtful; see the notes after them.", "structure": {"cell": {"a": 2.864, "c": 11.775}, "sites": [["Ag", "1a", 0, 0, 0], ["Cu", "1d", "1/3", "2/3", 0.5], ["Al", "2i", "2/3", "1/3", 0.2606], ["O", "2g", 0, 0, 0.1794], ["O", "2h", "1/3", "2/3", 0.3421]], "relaxed_in": "r²SCAN", "starting_structure": "a calculated one from the Open Quantum Materials Database"}, "values": {"host_band_gap_eV": 2.34, "stable_charges": [1, 0], "transition_levels": [{"charges": "+1/0", "above_valence_band_eV": 2.22, "below_conduction_band_eV": 0.12, "kind": "shallow donor"}], "formation_energy_with_fermi_level_at_valence_band_top_eV": {"+1": 1.51, "0": 3.73}, "formation_energy_with_fermi_level_in_mid_gap_eV": 2.68, "growth_for_these_energies": {"favours_the_defect": "most", "chemical_potentials_from_elements_at_0_K_eV": {"Mg": -5.14, "Cu": -0.44}, "in_equilibrium_with": ["the phases into which the crystal would decompose, in its place", "elemental Ag", "solid MgAl₂O₄ from the Materials Project"]}}, "ground_state": {"method": "r²SCAN", "program": "our DFT code", "energy_above_hull_meV_per_atom": 27, "magnetic_order": "none"}, "notes_on_the_results": {"notes": ["Aligned by the mean electrostatic potential, HSE06's valence-band top lies 0.83 eV below r²SCAN's, and its conduction-band bottom 0.20 eV above r²SCAN's, whose gap is 1.31 eV with the supercell's settings. Unless it is said below, a deep level stays put while those edges move, so its depth changes by that edge's shift.", "The level (+1/0) is shallow: no deeper state of its electron was found by a search that began in PBEsol, and a hydrogen-like model with a calculated band mass of 0.8 free-electron masses binds it by roughly 0.12 eV.", "At a charge of +1, it has 2 O at 1.88 Å, where Cu had 2 O at 1.86 Å.", "These energies put the crystal 27 meV per atom above its competing phases of other formulas, which is within the functional's error, so it is taken as level with them, which narrows the chemical potentials' range or fixes them.", "At a charge of −1 the extra electrons spread widely from each of the search's usual starting structures that settled in PBEsol, whose conduction band lies too low. So two distorted starting structures were relaxed again at a k-point where that band lies 0.32 eV higher. None gave a settled structure with those electrons localised in the gap. A DX centre isn't ruled out."]}, "run_times": {"this_property": ["Our DFT code, r²SCAN single point (8 atoms, 128 k-points): 7 s on 4 vCPUs (AMD EPYC).", "Our DFT code, HSE06 single point with band energies (8 atoms, 300 k-points, bands at 4 k-points): 55 s on 16 vCPUs (AMD EPYC).", "Our DFT code, r²SCAN single point with band energies (8 atoms, 300 k-points, bands at 4 k-points): 6 s on 4 vCPUs (AMD EPYC).", "Our DFT code, r²SCAN DFPT Γ-point phonons, permittivity and Born charges with their ground state (8 atoms, 300 k-points, further k-points of its own for the field's response): 18 s on 16 vCPUs (AMD EPYC).", "pydefect, finite-size charge corrections, 5 runs: 2 to 3 s each on 4 vCPUs (AMD EPYC), summing to 13 s.", "Its runs, timed or not, include those on the perfect crystal, and any on an element, but not those behind its hull of competing phases."]}}